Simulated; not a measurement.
{"formula": "C6H8FeN10O2S2", "space_group": "C2/c", "property": "relaxed structure and formation energy", "method": {"name": "r²SCAN+rVV10", "program": "dft", "known_error": "On molecular and organic crystals with hydrogen in our tests, none with a Hubbard U, it put 14 formation energies 0.1 eV per atom below their measured enthalpies, and made volumes 5% too small, on average. Its competing phases and elements may have used any of our builds. Put on one zero, their energies agreed within 0.13 meV per atom in nine of ten, but about one magnetic run in fifty ended in another state."}, "notes": ["The hull is built from a list of measured and predicted phases of these elements, in the same method. Most of those were relaxed by a learned potential and then loosely by DFT, which in a few left the potential's cell as it was.", "In our tests the cohesive energies of 22 transition metals missed by 0.4 eV per atom on average, and a compound carries its elements' errors in proportion.", "The states at the Fermi level are averaged over about 0.1 eV.", "The formation energy leaves out zero-point energy, which matters with so much hydrogen.", "An organic compound can lie far above the hull and still keep, since its bonds change only over high barriers.", "The groups are judged by their atoms' distances, and leave out bonds to metals.", "A label such as C1 counts that element's sites, in the structure's order.", "Another structure of this formula may hold other molecules, as an isomer does, and then isn't a form of the same compound.", "Without a U, r²SCAN+rVV10 can turn an insulating salt or complex with moments into a metal.", "r²SCAN+rVV10 can give a metal moments that are too large, or that the real one lacks, and can choose the wrong order."], "caution": "Some of these results are doubtful; see the notes after them.", "structure": {"cell": {"a": 21.914, "b": 5.615, "c": 11.437, "beta": 99.34}, "sites": [["Fe", "4c", 0.25, 0.25, 0], ["C", "8f", 0.1105, 0.1214, 0.0039], ["C", "8f", 0.1158, 0.1758, 0.6278], ["C", "8f", 0.1483, 0.4225, 0.355], ["O", "8f", 0.2484, 0.0204, 0.8523], ["N", "8f", 0.0133, 0.0729, 0.5384], ["N", "8f", 0.0756, 0.0386, 0.5537], ["N", "8f", 0.1689, 0.0816, 0.046], ["N", "8f", 0.1723, 0.1062, 0.6244], ["N", "8f", 0.1949, 0.4838, 0.898], ["H", "8f", 0.0917, 0.2552, 0.9409], ["H", "8f", 0.1011, 0.3209, 0.6789], ["H", "8f", 0.2266, 0.0448, 0.7718], ["H", "8f", 0.2342, 0.3602, 0.6411], ["S", "8f", 0.0832, 0.3085, 0.2957]], "relaxed_in": "r²SCAN+rVV10", "before_relaxation": {"source": "a measured one from the Crystallography Open Database", "space_group": "C2/c", "cell": {"a": 22.145, "b": 5.694, "c": 11.621, "beta": 98.19}, "sites": [["Fe", "4c", 0.25, 0.25, 0], ["C", "8f", 0.1108, 0.117, 0.0071], ["C", "8f", 0.1125, 0.1702, 0.63], ["C", "8f", 0.1464, 0.4271, 0.3564], ["O", "8f", 0.248, 0.0228, 0.8562], ["N", "8f", 0.012, 0.0684, 0.5378], ["N", "8f", 0.0746, 0.0357, 0.5559], ["N", "8f", 0.1673, 0.0782, 0.0492], ["N", "8f", 0.1686, 0.1069, 0.6281], ["N", "8f", 0.192, 0.4881, 0.8974], ["H", "8f", 0.0972, 0.2311, 0.9522], ["H", "8f", 0.1002, 0.2904, 0.6756], ["H", "8f", 0.2269, 0.0361, 0.7895], ["H", "8f", 0.2304, 0.4003, 0.6481], ["S", "8f", 0.0803, 0.3235, 0.2997]]}}, "values": {"formation_energy_eV_per_atom": -0.048, "energy_above_hull_meV_per_atom": 338, "cohesive_energy_eV_per_atom": 4.52, "band_gap_eV": 0.0, "states_at_fermi_level_per_eV_per_atom": 0.1, "unenhanced_sommerfeld_coefficient_mJ_per_K2_per_mol_of_atoms": 0.24, "density_g_per_cm3": 1.78, "volume_Å3_per_atom": 11.97, "magnetic_order": "ferromagnetic", "kind_of_order_is_decided_in_this_method": false, "net_moment_μB_per_formula_unit": 4.0, "covalent_groups_of_non_metals_per_formula_unit": {"C4H4N8": 1, "CNS": 2, "H2O": 2}, "dimensions_of_bonding": 1, "is_polar": false, "nearest_neighbours_Å": {"O–H": 0.98, "C–H": 1.08, "C–N": 1.18, "N–N": 1.27, "C–S": 1.61, "Fe–N": 2.02}, "neighbours": {"Fe": "4 N (2 at 2.02 and 2 at 2.15 Å) and 2 O at 2.12 Å [FeN₄O₂ octahedron]", "C1 and C2": "1 H at 1.08 Å and 2 N at 1.31 to 1.36 Å (N–C–N 108 to 110°)", "C3": "1 N at 1.18 Å and 1 S at 1.61 Å (N–C–S 177°)", "O": "2 H at 0.98 Å (109° apart) and 1 Fe at 2.12 Å", "N1": "2 N at 1.27 and 1.36 Å (110° apart)", "N2": "2 C at 1.36 Å and 1 N at 1.36 Å", "N3": "1 C at 1.31 Å, 1 N at 1.38 Å (C–N–N 108°) and 1 Fe at 2.15 Å", "N4": "1 C at 1.31 Å and 1 N at 1.38 Å (C–N–N 107°)", "N5": "1 C at 1.18 Å and 1 Fe at 2.02 Å (C–N–Fe 157°)", "H1 and H2": "1 C at 1.08 Å", "H3 and H4": "1 O at 0.98 Å, facing 1 N at 1.93 to 1.96 Å (O–H···N 159 to 171°)", "S": "1 C at 1.61 Å"}, "lowest_mixture_of_other_formulas": [{"formula": "NH4CH2O2N", "space_group": "Ibam", "share_of_atoms": 0.379, "formation_energy_eV_per_atom": -0.731, "structure_is_from": "the Materials Project"}, {"formula": "N2", "space_group": "P4_2/mnm", "share_of_atoms": 0.207, "formation_energy_eV_per_atom": -0.047, "structure_is_from": "the Materials Project"}, {"formula": "C3H6N6", "space_group": "P2_1/c", "share_of_atoms": 0.172, "formation_energy_eV_per_atom": -0.23}, {"formula": "C", "share_of_atoms": 0.138}, {"formula": "FeS2", "space_group": "Pnnm", "share_of_atoms": 0.103, "formation_energy_eV_per_atom": -0.57, "structure_is_from": "the Materials Project"}], "energy_above_that_mixture_meV_per_atom": 338}, "measured": ["Measured at 173 K: a = 22.145 Å, b = 5.694 Å, c = 11.621 Å and β = 98.19° (Ding et al., CrystEngComm, 2015; COD 7220827). The relaxed volume is 4.3% smaller. In the measured cell, the relaxed fractional coordinates put every atom but H within 0.12 Å of its measured place, and every H within 0.26 Å. A measured place of H is often rough, above all where it was found with X-rays, which hardly see H and put it too near the atom that it is bonded to. One C atom's nearest N in the measured crystal lies at 1.16 Å, and in the relaxed one those two lie 1.18 Å apart. Either the calculation or the measurement may be at fault, since published coordinates are often much less sure than the cell.", "Measured: volume 12.50 Å³/atom (173 K, diffraction)."], "notes_on_the_results": {"notes": ["DFT reaches this structure both by itself and after a learned potential has taken the relaxation's first steps. No distortion of lower symmetry was looked for, except any that an order of spins or orbitals brings, so the crystal may be unstable against one.", "The strongest bonds, judged by their lengths, form chains, and the shortest contact between those is N–H at 1.93 Å. Between atoms other than H it is O–N at 2.89 Å.", "The formation energy is relative to ferromagnetic bcc Fe, graphite, O₂ molecules, N₂ molecules, H₂ molecules and orthorhombic S₈.", "The FeS₂ in the mixture lies 7 meV per atom below its usual form, which is in space group Pa-3 (COD 7700358).", "Another structure of this formula, a measured one (COD 7220826) in space group P-1, lies 1 meV per atom below the crystal, which counts as a tie, and its volume is about 9% smaller.", "The relaxed crystal is itself among the listed phases, and the Materials Project or the COD lists a sample in its space group.", "The magnetic order is undecided, since the lowest states are too close to rank with confidence.", "Any gap is under 0.05 eV. Its Fermi level lies about 0.3 eV above a gap of about 1.3 eV, with 2 electrons between them for every 58 atoms, and about 0.9 eV below a gap of about 1.4 eV, with 8 holes between them for every 58 atoms."]}, "run_times": {"relaxation_and_ground_state": ["The learned potential PET-OMat, first guess at the structure, which DFT may not use (58 atoms): 23 s on 4 vCPUs (AMD EPYC).", "r²SCAN+rVV10 single point, 11 runs: from 16 s (58 atoms, 60 k-points, light settings) to 1.8 min (116 atoms, 30 k-points, spin-polarised, light settings) on 16 vCPUs (AMD EPYC), summing to 11 min.", "r²SCAN+rVV10 relaxation, 11 runs: from 28 s (58 atoms, 80 k-points, 2 steps) to 14 min (116 atoms, 36 k-points, spin-polarised, 10 steps) on 16 vCPUs (AMD EPYC), summing to 43 min.", "r²SCAN+rVV10 single point with band energies, 2 runs (58 atoms, 144 k-points, spin-polarised): 2.0 min (bands at 47 k-points) and 2.7 min (bands at 131 k-points) on 16 vCPUs (AMD EPYC).", "Together these used 16 vCPU-hours."]}}